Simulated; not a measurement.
{"material": "amorphous SiO₂/largely crystalline HfO₂ with an oxide layer of 75% Ti and 25% Bi", "family": "dipole layers between amorphous silica and largely crystalline hafnia", "design": {"dopant": "Ti", "codopant": "Bi", "share": 25}, "added_cations_1e14_per_cm2": {"Bi": 1.81, "Ti": 5.44}, "method": "Learned potentials made this structure. NEP89 quenched the two films, and PET-MAD relaxed them, and then, with every mass set to 25 u, melted the middle of the stack at 5000 K, held it at 3200 K for 4.5 ps, cooled it to 1400 K in 9 ps and then to 100 K, and relaxed it. r²SCAN at 500 eV (PAW, Γ point, dipole correction) then relaxed it for up to 12 steps, towards 0.12 eV/Å. Atoms tagged 0 stayed where the potentials put them, and those tagged 2 moved as one body. The undoped stacks' and crystalline oxides' values were calculated beforehand in the DFT code, with the same PAW files. A threshold shift is the vacuum step of a blank, which is the same stack with a layer of HfO₂, less this stack's.", "check_against_measurements": "This method missed its check: for six elements, differences between mean shifts were 0.32 V off, where 0.25 was allowed and predicting no change gives 0.44. That supports a large change's direction, and not its size. The other quantities are unchecked. No measured shift was compared for Bi. Measured with Ti alone, in other stacks: about +0.25 V for 1 nm of its oxide (Maeng et al., Applied Physics Letters 96, 082905, 2010).", "limits": "There is no silicon channel, gate metal or fixed charge, and the layer was put at the interface by hand. The potentials have no explicit long-range electrostatics. PET-MAD's energies favour large dipoles more than r²SCAN's do, so it probably exaggerates differences between layers. The slab's free faces can set its gap. The melt's height is fixed by an assumed volume for each oxide, which the added thickness mostly repeats.", "note": "This is one small glass. Its step scatters from glass to glass by 0.6 to 1.2 V, depending on the layer, so only the mean of many is a prediction. A state's shares are as the DFT code divides it among the atoms, and another division would give other shares.", "zero_of_the_shifts": "The blank only adds HfO₂ to HfO₂, which should shift nothing, yet its vacuum step lies 0.26 ± 0.05 V from that of the stack with no layer, for an unknown cause. So the zero of these shifts is unsure by about that much, and those from the blank were mostly more negative than the measured ones.", "threshold_shift_of_all_cells_V": {"mean": -0.28, "standard_error": 0.057, "cells": 126, "mean_from_the_stack_with_no_layer": -0.018}, "r2SCAN": {"vacuum_step_hafnia_less_silica_eV": -0.022, "slab_gap_eV": 2.86, "highest_filled_state_shares": {"O": 0.95, "Si": 0.0, "Hf": 0.04, "Bi": 0.0, "Ti": 0.0}, "lowest_empty_state_shares": {"O": 0.19, "Si": 0.01, "Hf": 0.01, "Bi": 0.0, "Ti": 0.78}, "threshold_shift_V": -1.329, "largest_force_left_eV_per_angstrom": 0.207, "dopants": {"Bi": {"effective_coordination_number": 3.91, "oxygen_bond_angstrom": 2.215, "share_of_its_oxygens_on_Si": 0.44, "share_of_its_oxygens_on_Hf": 0.67}, "Ti": {"effective_coordination_number": 4.4, "oxygen_bond_angstrom": 1.875, "share_of_its_oxygens_on_Si": 0.17, "share_of_its_oxygens_on_Hf": 0.75}}, "Si_O_Si_bridges": 40, "oxygens_on_one_Si": 15, "O_O_bonds": 0}, "structure_from_the_learned_potentials": {"cell_angstrom": [10.5, 10.5, 29.0], "elements": "O O O O Si O O Si O Si O Si O O O O O Si Si O O Si Si Si O Si O O O Si O O O Si Si O O O Si O Si O O Si O Si O O Si O O O O O Si O O O O O O Si O Si Si O O O Si O O Si O O Hf O O O O O Hf O Hf Hf O O O Hf Hf O Hf Hf O O Hf Hf O O O O O O O O O Hf O O Hf Hf O O O O O O O Hf O O O Hf Hf Hf O Hf Hf O O O Hf O O O Hf O O O Hf O Hf O Hf O O Bi O Ti O Ti O O O O Ti Ti O O O O Bi Ti O O Ti O O", "tags": "11101010110011101010101001111111010100000111000000000001100111001111000111221212221211212222211111112212122121221211212111211122221221122111212211111111111111111111111", "positions_angstrom": [[8.468, 4.473, 14.918], [8.093, 7.232, 10.074], [7.413, 1.107, 12.392], [5.884, 2.443, 5.539], [2.364, 0.077, 15.268], [0.564, 1.267, 5.454], [10.288, 8.056, 15.018], [8.22, 1.629, 8.339], [6.487, 3.361, 13.684], [3.607, 5.509, 10.487], [4.979, 0.571, 7.305], [3.121, 4.092, 7.722], [5.615, 1.268, 18.238], [0.461, 9.535, 9.485], [1.833, 9.522, 14.167], [8.508, 2.124, 5.3], [8.786, 10.453, 10.444], [9.2, 8.319, 5.917], [1.376, 8.333, 9.037], [8.0, 7.351, 5.311], [6.024, 0.561, 10.136], [5.835, 0.018, 8.558], [7.061, 4.818, 14.177], [1.862, 1.843, 8.817], [3.276, 1.653, 5.671], [4.317, 7.858, 9.073], [8.066, 2.19, 9.858], [3.105, 5.042, 9.024], [0.564, 7.693, 12.29], [0.843, 6.523, 11.229], [0.005, 5.169, 11.543], [0.696, 6.986, 9.667], [7.012, 6.582, 7.588], [10.018, 4.472, 15.457], [3.934, 6.487, 6.209], [2.923, 8.524, 9.544], [9.583, 1.3, 7.536], [5.411, 6.386, 5.515], [4.66, 1.943, 6.489], [0.157, 7.94, 5.267], [6.974, 6.236, 5.986], [0.436, 0.116, 11.917], [3.01, 2.076, 9.943], [0.32, 3.958, 12.617], [1.915, 0.639, 7.725], [9.534, 1.0, 5.933], [1.792, 3.168, 7.854], [2.84, 7.321, 5.35], [8.152, 7.243, 8.548], [7.395, 0.229, 8.151], [2.162, 9.77, 5.464], [4.149, 7.168, 7.651], [7.429, 4.682, 5.668], [3.195, 5.057, 6.434], [1.643, 8.293, 5.847], [3.969, 1.932, 12.448], [4.716, 6.707, 10.185], [9.048, 9.944, 5.665], [7.467, 2.858, 7.581], [10.134, 5.804, 16.406], [8.419, 2.1, 17.71], [7.514, 0.956, 10.798], [4.41, 3.12, 7.578], [1.981, 0.748, 6.08], [3.134, 2.804, 11.418], [0.512, 1.586, 9.717], [5.493, 8.951, 8.848], [4.08, 4.166, 11.226], [7.337, 3.072, 5.973], [9.196, 7.953, 7.52], [1.437, 8.235, 7.444], [10.42, 0.228, 10.426], [5.835, 9.129, 18.009], [0.583, 8.824, 20.129], [2.347, 0.452, 23.305], [0.595, 6.851, 23.729], [4.612, 5.6, 19.435], [2.35, 9.699, 21.721], [7.432, 3.102, 20.163], [5.848, 9.706, 21.717], [9.346, 0.453, 23.303], [5.848, 7.179, 21.918], [9.356, 9.551, 19.322], [5.847, 0.456, 23.301], [9.777, 7.438, 18.337], [3.746, 10.026, 16.056], [5.847, 1.929, 21.911], [4.471, 2.794, 14.176], [7.598, 8.293, 22.201], [7.598, 4.411, 23.674], [5.847, 5.706, 23.306], [0.599, 3.038, 22.203], [4.098, 4.41, 23.677], [0.706, 3.048, 20.085], [9.254, 2.476, 19.502], [3.65, 1.494, 17.276], [1.967, 8.256, 17.856], [4.228, 3.167, 20.116], [7.051, 8.446, 15.386], [1.628, 5.728, 19.004], [0.597, 4.408, 23.674], [9.348, 7.174, 21.908], [7.919, 0.521, 19.786], [7.6, 6.853, 23.728], [7.462, 6.702, 17.503], [7.598, 3.043, 22.2], [2.347, 7.172, 21.915], [9.336, 4.354, 18.65], [4.096, 8.291, 22.205], [9.805, 1.083, 16.531], [7.598, 9.661, 23.676], [0.596, 9.658, 23.671], [8.534, 8.707, 12.78], [2.347, 1.922, 21.913], [4.813, 6.942, 17.167], [4.276, 8.415, 20.036], [4.095, 6.851, 23.733], [6.136, 10.284, 19.65], [9.348, 1.925, 21.913], [2.758, 3.124, 17.788], [3.205, 0.407, 18.901], [2.404, 3.99, 19.529], [4.097, 3.042, 22.203], [2.476, 9.239, 19.501], [2.313, 6.112, 16.253], [5.242, 8.611, 16.143], [2.347, 5.702, 23.306], [5.847, 4.457, 21.719], [4.097, 1.602, 23.729], [4.099, 9.66, 23.678], [10.262, 9.432, 13.358], [7.596, 1.603, 23.726], [9.345, 9.702, 21.718], [7.68, 1.717, 15.473], [5.804, 7.166, 18.993], [9.348, 4.451, 21.717], [0.597, 1.6, 23.732], [2.954, 1.576, 14.978], [8.725, 7.878, 16.354], [10.271, 0.77, 18.727], [9.347, 5.704, 23.3], [5.134, 2.297, 16.008], [0.598, 8.288, 22.2], [2.35, 4.45, 21.722], [9.588, 2.941, 12.846], [1.714, 7.101, 14.349], [1.278, 0.427, 16.426], [4.269, 5.857, 15.641], [8.958, 9.663, 17.206], [1.136, 6.674, 17.623], [9.593, 0.543, 14.428], [7.35, 5.847, 12.952], [7.146, 5.816, 19.845], [3.659, 4.514, 14.481], [8.307, 1.931, 13.802], [6.667, 2.371, 17.143], [4.189, 7.419, 14.72], [10.33, 2.993, 15.996], [1.691, 3.258, 12.056], [6.027, 5.427, 15.25], [6.987, 7.674, 12.101], [5.809, 4.222, 19.715], [0.491, 4.748, 14.088], [2.442, 6.166, 11.392], [8.616, 5.926, 18.749], [7.402, 8.529, 19.949], [6.267, 3.934, 17.906]]}, "structure_after_r2SCAN": {"cell_angstrom": [10.5, 10.5, 29.0], "elements": "O O O O Si O O Si O Si O Si O O O O O Si Si O O Si Si Si O Si O O O Si O O O Si Si O O O Si O Si O O Si O Si O O Si O O O O O Si O O O O O O Si O Si Si O O O Si O O Si O O Hf O O O O O Hf O Hf Hf O O O Hf Hf O Hf Hf O O Hf Hf O O O O O O O O O Hf O O Hf Hf O O O O O O O Hf O O O Hf Hf Hf O Hf Hf O O O Hf O O O Hf O O O Hf O Hf O Hf O O Bi O Ti O Ti O O O O Ti Ti O O O O Bi Ti O O Ti O O", "tags": "11101010110011101010101001111111010100000111000000000001100111001111000111221212221211212222211111112212122121221211212111211122221221122111212211111111111111111111111", "positions_angstrom": [[8.86, 3.944, 15.024], [8.124, 7.224, 10.065], [7.551, 0.937, 12.394], [5.884, 2.443, 5.539], [2.887, -0.225, 15.14], [0.564, 1.267, 5.454], [10.775, 7.786, 14.939], [8.22, 1.629, 8.339], [6.935, 3.18, 13.569], [3.787, 5.432, 10.44], [4.979, 0.571, 7.305], [3.121, 4.092, 7.722], [6.142, 0.93, 18.121], [0.497, 9.462, 9.454], [2.306, 9.251, 14.033], [8.508, 2.124, 5.3], [8.871, 10.424, 10.416], [9.2, 8.319, 5.917], [1.44, 8.272, 9.037], [8.0, 7.351, 5.311], [6.064, 0.543, 10.142], [5.835, 0.018, 8.558], [7.543, 4.541, 14.253], [1.862, 1.843, 8.817], [3.276, 1.653, 5.671], [4.374, 7.835, 9.077], [8.094, 2.154, 9.872], [3.143, 5.025, 9.02], [0.818, 7.524, 12.252], [1.032, 6.363, 11.171], [0.23, 4.989, 11.477], [0.845, 6.876, 9.642], [7.012, 6.582, 7.588], [10.445, 4.148, 15.437], [3.934, 6.487, 6.209], [2.974, 8.484, 9.565], [9.583, 1.3, 7.536], [5.411, 6.386, 5.515], [4.66, 1.943, 6.489], [0.157, 7.94, 5.267], [6.974, 6.236, 5.986], [0.633, 0.018, 11.833], [3.091, 2.004, 9.872], [0.575, 3.78, 12.537], [1.915, 0.639, 7.725], [9.534, 1.0, 5.933], [1.792, 3.168, 7.854], [2.84, 7.321, 5.35], [8.152, 7.243, 8.548], [7.395, 0.229, 8.151], [2.162, 9.77, 5.464], [4.149, 7.168, 7.651], [7.429, 4.682, 5.668], [3.195, 5.057, 6.434], [1.643, 8.293, 5.847], [4.301, 1.83, 12.301], [4.825, 6.67, 10.142], [9.048, 9.944, 5.665], [7.467, 2.858, 7.581], [10.491, 5.502, 16.364], [8.958, 1.771, 17.566], [7.577, 0.88, 10.784], [4.41, 3.12, 7.578], [1.981, 0.748, 6.08], [3.394, 2.705, 11.337], [0.535, 1.561, 9.719], [5.499, 8.958, 8.812], [4.324, 4.067, 11.085], [7.337, 3.072, 5.973], [9.196, 7.953, 7.52], [1.437, 8.235, 7.444], [10.49, 0.161, 10.39], [6.441, 8.802, 17.838], [1.173, 8.467, 19.99], [2.968, 0.115, 23.17], [1.216, 6.513, 23.594], [5.206, 5.281, 19.349], [2.972, 9.361, 21.586], [8.031, 2.779, 20.028], [6.469, 9.369, 21.583], [9.967, 0.116, 23.168], [6.469, 6.842, 21.783], [9.934, 9.214, 19.222], [6.468, 0.118, 23.167], [10.289, 7.168, 18.173], [4.256, 9.699, 15.916], [6.468, 1.592, 21.777], [4.936, 2.541, 14.066], [8.219, 7.955, 22.066], [8.219, 4.073, 23.54], [6.468, 5.368, 23.171], [1.22, 2.701, 22.068], [4.72, 4.072, 23.543], [1.318, 2.729, 19.941], [9.842, 2.142, 19.371], [4.162, 1.197, 17.169], [2.525, 7.976, 17.721], [4.828, 2.84, 19.975], [7.458, 8.072, 15.086], [2.188, 5.44, 18.853], [1.218, 4.071, 23.54], [9.969, 6.837, 21.774], [8.5, 0.196, 19.666], [8.222, 6.515, 23.593], [7.946, 6.437, 17.315], [8.219, 2.705, 22.066], [2.968, 6.834, 21.78], [9.933, 4.005, 18.522], [4.717, 7.953, 22.07], [10.376, 0.781, 16.438], [8.219, 9.323, 23.541], [1.217, 9.321, 23.537], [8.921, 8.698, 12.803], [2.968, 1.584, 21.779], [5.234, 6.639, 17.089], [4.908, 8.124, 19.884], [4.716, 6.514, 23.598], [6.73, 9.937, 19.526], [9.97, 1.587, 21.779], [3.317, 2.843, 17.674], [3.73, 0.082, 18.774], [2.995, 3.713, 19.42], [4.718, 2.704, 22.068], [3.067, 8.911, 19.397], [2.705, 5.858, 16.069], [5.69, 8.281, 16.066], [2.968, 5.364, 23.172], [6.468, 4.12, 21.585], [4.718, 1.264, 23.594], [4.72, 9.322, 23.543], [10.692, 9.289, 13.298], [8.217, 1.266, 23.592], [9.966, 9.365, 21.583], [7.978, 1.351, 15.339], [6.382, 6.83, 18.859], [9.969, 4.114, 21.582], [1.218, 1.262, 23.598], [3.484, 1.254, 14.829], [9.221, 7.616, 16.229], [10.843, 0.429, 18.602], [9.968, 5.367, 23.166], [5.594, 2.07, 15.927], [1.219, 7.95, 22.065], [2.971, 4.113, 21.587], [9.878, 2.723, 12.736], [2.128, 6.842, 14.158], [1.834, 0.13, 16.32], [4.667, 5.56, 15.561], [9.445, 9.375, 17.067], [1.643, 6.427, 17.52], [10.053, 0.373, 14.401], [8.053, 5.73, 13.277], [7.773, 5.491, 19.643], [4.078, 4.227, 14.378], [8.607, 1.714, 13.73], [7.176, 2.04, 17.038], [4.684, 7.098, 14.601], [10.915, 2.708, 15.956], [1.973, 3.128, 12.02], [6.435, 5.08, 15.28], [7.26, 7.59, 12.822], [6.406, 3.877, 19.599], [0.772, 4.541, 14.016], [2.628, 6.014, 11.4], [9.178, 5.564, 18.485], [7.985, 8.202, 19.802], [6.851, 3.623, 17.792]]}, "run_times": ["melt and quench of 2 cells with the learned potential PET-MAD, 64 runs (167 atoms): 2,158 to 6,281 s each on 4 vCPUs (AMD EPYC, Intel Xeon).", "r²SCAN relaxation, 128 runs (167 atoms): 103 to 1,185 s each on 16 vCPUs (AMD EPYC, Intel Xeon).", "HSE06 single point, 4 runs (167 atoms): 488 to 725 s each on 16 vCPUs (AMD EPYC, Intel Xeon)."]}